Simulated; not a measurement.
{"formula": "(NH3OH)3PO4", "space_group": "R3c", "property": "band gap", "method": {"name": "HSE06, without phonons or spin–orbit coupling, but for the values that name the coupling", "program": "dft", "known_error": "In our tests on crystals of molecules or rare-gas atoms, HSE06's gap was 2 to 4.6 eV narrower than our G₀W₀'s and 3.8 narrower than one measured band gap, though 0.3 above one edge of absorption."}, "notes": ["Coordinates of k are in the reciprocal axes of the conventional cell."], "structure": {"cell": {"a": 10.578, "c": 10.915}, "sites": [["N", "18b", 0.0668, 0.5188, 0], ["H", "18b", 0.0555, 0.2643, 0.4057], ["H", "18b", 0.0619, 0.1705, 0.2818], ["H", "18b", 0.1464, 0.4575, 0.6064], ["H", "18b", 0.1542, 0.3612, 0.2798], ["P", "6a", 0, 0, 0.0766], ["O", "6a", 0, 0, 0.2181], ["O", "18b", 0.0267, 0.2735, 0.8795], ["O", "18b", 0.1578, 0.0637, 0.5286]], "relaxed_in": "r²SCAN+rVV10", "starting_structure": "a calculated one from the Materials Cloud three-dimensional crystals database, as copied in the data set Massive Atomic Diversity"}, "values": {"band_gap_eV": 7.16, "gap_type": "indirect", "valence_top_at": "zone-boundary point k = (0.5, 0.5, 0)", "conduction_bottom_at": "Γ", "least_direct_gap_eV": 7.25, "least_direct_gap_at": "Γ", "band_gap_with_spin_orbit_eV": 7.16}, "ground_state": {"method": "r²SCAN+rVV10", "program": "dft", "energy_above_hull_meV_per_atom": 241, "band_gap_eV": 5.81, "magnetic_order": "none"}, "notes_on_the_results": {"notes": ["Spin–orbit coupling doesn't change the gap in r²SCAN on this structure, and so is taken not to change HSE06's."]}, "run_times": {"this_property": ["HSE06 single point with band energies (46 atoms, 3×3×3 k-mesh, bands at 3 k-points): 67 s on 16 vCPUs (Intel Xeon).", "r²SCAN single point (46 atoms, 54 k-points): 29 s on 4 vCPUs (Intel Xeon).", "r²SCAN single point (46 atoms, 128 k-points): 13 s on 16 vCPUs (Intel Xeon).", "r²SCAN single point with band energies, 2 runs (46 atoms, 54 k-points): 14 s (bands at 8 k-points) and 19 s (bands at 28 k-points) on 16 vCPUs (Intel Xeon).", "r²SCAN+SOC single point with band energies (46 atoms, 54 k-points, with a search for the band edges over many further k-points): 79 s on 16 vCPUs (Intel Xeon).", "Together these used 53 vCPU-minutes.", "Of these, the runs added for a study of the band edges with spin–orbit coupling (methods run: r²SCAN, r²SCAN+SOC) used 35 vCPU-minutes.", "A calculation may also rest on runs that weren't added for it."]}}